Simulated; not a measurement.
{"material": "amorphous SiO₂/largely crystalline HfO₂ with an oxide layer of 50% Ta and 50% Zr, at 10.9×10¹⁴ cations/cm²", "family": "thinner and thicker dipole layers between amorphous silica and largely crystalline hafnia", "design": {"dopant": "Ta", "codopant": "Zr", "share": 50, "cations": 12}, "added_cations_1e14_per_cm2": {"Ta": 5.44, "Zr": 5.44}, "method": "Learned potentials made this structure. NEP89 quenched the two films, and PET-MAD relaxed them, and then, with every mass set to 25 u, melted the middle of the stack at 5000 K, held it at 3200 K for 4.5 ps, cooled it to 1400 K in 9 ps and then to 100 K, and relaxed it. r²SCAN at 500 eV (PAW, Γ point, dipole correction) then relaxed it for up to 12 steps, towards 0.12 eV/Å. Atoms tagged 0 stayed where the potentials put them, and those tagged 2 moved as one body. The undoped stacks' and crystalline oxides' values were calculated beforehand in the DFT code, with the same PAW files. A threshold shift is the vacuum step of a blank, which is the same stack with a layer of HfO₂, less this stack's. The blank's layer has as many cations as this one. What HSE06 adds to the blank is taken from a blank with eight. No cell was tested for whether bonds still join the silica to the hafnia.", "check_against_measurements": "At this dose the method failed its check. With La, Al and Y, mean shifts from the blank were 0.37 V off, where predicting no shift gives 0.29, though the three came out in the measured order. From the stack with no layer, which wasn't the check's zero, they were 0.20 V off. The measured values were interpolated or scaled from other doses, and the other elements and quantities are unchecked at this one. Measured with Ta alone, in other stacks: about +0.1 V from a cap of unknown dose (Sato et al., VLSI Symposium 2008). No measured shift was compared for Zr.", "limits": "There is no silicon channel, gate metal or fixed charge, and the layer was put at the interface by hand. The potentials have no explicit long-range electrostatics. PET-MAD's energies favour large dipoles more than r²SCAN's do, so it probably exaggerates differences between layers. The slab's free faces can set its gap. The melt's height is fixed by an assumed volume for each oxide, which the added thickness mostly repeats.", "note": "This is one small glass. Its step scatters from glass to glass by 0.6 to 1.2 V, depending on the layer, so only the mean of many is a prediction. A state's shares are as the DFT code divides it among the atoms, and another division would give other shares.", "zero_of_the_shifts": "The blank only adds HfO₂ to HfO₂, which should shift nothing, yet its vacuum step lies 0.41 ± 0.05 V from that of the stack with no layer, for an unknown cause. So the zero of these shifts is unsure by about that much, and those from the blank were mostly more negative than the measured ones. This layer's mean shift is negative from the blank and positive from the stack with no layer, so the calculation doesn't show which way it moves a threshold.", "threshold_shift_of_all_cells_V": {"mean": -0.177, "standard_error": 0.065, "cells": 128, "mean_from_the_stack_with_no_layer": 0.232}, "r2SCAN": {"vacuum_step_hafnia_less_silica_eV": -1.799, "slab_gap_eV": 3.25, "highest_filled_state_shares": {"Si": 0.06, "O": 0.93, "Hf": 0.0, "Ta": 0.0, "Zr": 0.0}, "lowest_empty_state_shares": {"Si": 0.0, "O": 0.36, "Hf": 0.06, "Ta": 0.5, "Zr": 0.07}, "threshold_shift_V": -0.044, "largest_force_left_eV_per_angstrom": 0.087, "dopants": {"Ta": {"effective_coordination_number": 4.76, "oxygen_bond_angstrom": 1.927, "share_of_its_oxygens_on_Si": 0.19, "share_of_its_oxygens_on_Hf": 0.41}, "Zr": {"effective_coordination_number": 4.63, "oxygen_bond_angstrom": 2.035, "share_of_its_oxygens_on_Si": 0.44, "share_of_its_oxygens_on_Hf": 0.24}}, "Si_O_Si_bridges": 39, "oxygens_on_one_Si": 17, "O_O_bonds": 0}, "structure_from_the_learned_potentials": {"cell_angstrom": [10.5, 10.5, 31.0], "elements": "Si O O O O Si O Si O O O O O O O O Si O O O O Si Si O Si Si Si Si O O O O O O O O O Si O O O Si Si O O O Si O Si Si Si Si O O Si O O O O O O O Si Si O O Si Si O Si O O Hf O O O Hf O O Hf O Hf Hf Hf O O O Hf Hf Hf O O O O O O O O O O O Hf O Hf Hf O O O Hf Hf O Hf O Hf O O O O O Hf Hf O O O O O Hf O O O O Hf Hf O Hf O O O O O O O Hf Hf O O Ta Zr O O Zr O Zr Ta O O O O O Ta O Ta O O O O O Zr O O O O O O O Zr O O O O Zr Ta Ta", "tags": "111110011001101000000000011101110111111111001001100110110110101100000001212111111121211212121212122122221121111111212222212221112212211122221222111111111111111111111111111111111111111", "positions_angstrom": [[2.975, 1.093, 10.681], [6.421, 3.599, 10.928], [6.12, 1.842, 18.039], [2.589, 1.628, 12.158], [4.27, 0.154, 10.49], [8.188, 0.898, 6.836], [1.486, 5.811, 5.187], [3.917, 3.408, 8.785], [0.58, 8.039, 11.41], [5.612, 6.841, 7.184], [10.018, 4.666, 8.446], [8.207, 4.096, 12.796], [8.246, 4.004, 17.171], [2.063, 1.444, 7.807], [8.701, 9.644, 10.382], [3.98, 1.221, 5.858], [5.26, 0.381, 6.429], [0.76, 6.857, 7.502], [5.217, 0.581, 8.03], [10.128, 4.132, 5.94], [8.543, 2.496, 7.163], [6.962, 6.324, 7.982], [1.515, 7.2, 6.096], [6.756, 0.891, 6.024], [4.861, 9.972, 9.138], [0.906, 6.436, 11.377], [9.377, 0.606, 10.738], [6.776, 0.462, 17.414], [9.312, 0.175, 5.862], [4.278, 4.696, 9.655], [6.816, 9.234, 13.561], [2.075, 6.173, 12.524], [3.102, 7.544, 6.31], [10.378, 0.138, 11.939], [4.438, 3.225, 7.38], [3.201, 2.468, 9.857], [6.228, 9.332, 9.728], [8.852, 5.591, 12.97], [1.842, 0.164, 9.991], [10.176, 1.284, 9.465], [6.63, 5.698, 9.434], [7.458, 2.871, 11.959], [1.259, 4.335, 5.9], [4.125, 8.691, 8.445], [1.335, 5.864, 9.884], [7.865, 5.227, 7.117], [2.407, 1.551, 6.177], [10.164, 8.876, 13.856], [6.781, 7.667, 13.948], [0.943, 5.465, 8.323], [9.067, 4.085, 7.195], [7.715, 9.185, 9.149], [3.924, 3.819, 13.447], [0.387, 9.993, 7.726], [0.505, 9.25, 12.5], [7.699, 6.744, 12.944], [1.448, 0.438, 5.481], [8.499, 1.893, 11.179], [2.882, 8.857, 15.355], [7.754, 7.709, 8.415], [9.61, 5.928, 14.426], [8.077, 10.421, 8.181], [5.654, 4.968, 10.48], [2.784, 10.033, 14.277], [0.643, 8.482, 5.544], [5.111, 9.277, 6.105], [0.287, 9.986, 6.103], [4.492, 8.036, 6.988], [2.027, 2.975, 5.443], [0.948, 0.635, 8.727], [1.867, 4.512, 7.404], [10.008, 5.722, 11.838], [8.512, 9.633, 24.274], [8.808, 6.054, 22.133], [4.631, 9.626, 25.761], [0.177, 2.09, 17.556], [10.263, 0.726, 21.534], [1.09, 3.71, 13.786], [8.815, 9.68, 22.15], [4.876, 4.375, 21.666], [8.926, 2.155, 19.321], [4.936, 7.832, 21.717], [0.677, 0.872, 25.371], [2.322, 6.168, 20.367], [7.397, 0.884, 23.991], [6.823, 0.959, 20.488], [9.375, 10.269, 19.781], [5.929, 0.879, 25.385], [7.489, 6.16, 20.333], [3.269, 6.117, 24.28], [6.066, 9.576, 21.95], [1.822, 9.619, 25.799], [6.059, 6.056, 21.829], [4.631, 6.121, 25.762], [5.081, 4.472, 17.079], [1.824, 6.117, 25.799], [1.172, 0.801, 19.912], [7.076, 6.133, 25.813], [1.826, 2.618, 25.798], [3.517, 4.38, 20.132], [4.681, 4.377, 23.797], [0.679, 7.87, 25.376], [4.677, 0.874, 23.799], [0.678, 4.37, 25.375], [2.373, 9.548, 20.376], [2.602, 6.185, 18.189], [4.634, 2.629, 25.754], [8.732, 2.662, 22.047], [3.099, 4.44, 17.283], [10.22, 7.824, 21.676], [0.809, 4.537, 16.891], [5.025, 0.857, 21.739], [3.557, 9.6, 22.126], [2.372, 2.526, 20.372], [9.924, 0.884, 23.788], [0.888, 9.642, 21.893], [9.929, 7.878, 23.792], [4.682, 7.869, 23.802], [9.882, 9.633, 25.746], [5.928, 4.379, 25.387], [8.514, 6.133, 24.28], [3.525, 6.072, 22.129], [7.399, 7.881, 23.995], [7.077, 2.63, 25.807], [7.074, 9.631, 25.804], [6.375, 4.22, 20.042], [10.216, 4.389, 21.667], [8.776, 7.774, 20.298], [2.15, 0.869, 23.983], [9.883, 6.128, 25.753], [1.09, 7.848, 20.171], [8.512, 2.634, 24.276], [3.267, 9.62, 24.282], [8.86, 4.511, 20.089], [7.522, 9.447, 20.506], [6.055, 2.691, 21.987], [9.926, 4.381, 23.791], [2.155, 7.868, 23.99], [7.399, 4.386, 23.996], [2.151, 4.369, 23.985], [2.543, 8.982, 18.301], [9.885, 2.629, 25.748], [5.93, 7.877, 25.389], [3.267, 2.621, 24.277], [0.785, 2.562, 21.746], [4.186, 0.266, 13.915], [2.548, 2.622, 13.801], [6.101, 0.498, 14.207], [6.228, 10.181, 16.126], [7.416, 6.443, 18.271], [0.955, 5.34, 15.139], [4.716, 7.63, 17.113], [6.643, 7.939, 17.389], [7.514, 2.747, 20.559], [2.947, 5.693, 15.426], [3.656, 0.524, 17.065], [0.853, 7.234, 16.133], [5.143, 5.798, 11.755], [2.056, 9.484, 12.948], [2.147, 1.347, 16.862], [1.93, 0.874, 14.8], [6.525, 3.31, 16.899], [0.862, 6.029, 21.848], [8.27, 1.008, 17.018], [6.653, 1.829, 12.872], [3.694, 0.849, 20.239], [7.522, 7.562, 15.465], [3.941, 5.84, 13.316], [9.126, 9.091, 17.147], [5.283, 7.09, 14.108], [6.351, 2.377, 15.37], [6.836, 9.754, 18.501], [0.904, 4.303, 19.833], [2.626, 2.727, 18.27], [0.845, 10.359, 17.046], [9.932, 3.782, 18.327], [2.808, 2.956, 15.765], [3.589, 7.795, 20.276], [3.53, 2.641, 22.11], [6.264, 7.861, 20.106], [9.63, 8.058, 15.546], [2.838, 7.811, 16.997], [9.78, 0.369, 18.002]]}, "structure_after_r2SCAN": {"cell_angstrom": [10.5, 10.5, 31.0], "elements": "Si O O O O Si O Si O O O O O O O O Si O O O O Si Si O Si Si Si Si O O O O O O O O O Si O O O Si Si O O O Si O Si Si Si Si O O Si O O O O O O O Si Si O O Si Si O Si O O Hf O O O Hf O O Hf O Hf Hf Hf O O O Hf Hf Hf O O O O O O O O O O O Hf O Hf Hf O O O Hf Hf O Hf O Hf O O O O O Hf Hf O O O O O Hf O O O O Hf Hf O Hf O O O O O O O Hf Hf O O Ta Zr O O Zr O Zr Ta O O O O O Ta O Ta O O O O O Zr O O O O O O O Zr O O O O Zr Ta Ta", "tags": "111110011001101000000000011101110111111111001001100110110110101100000001212111111121211212121212122122221121111111212222212221112212211122221222111111111111111111111111111111111111111", "positions_angstrom": [[2.968, 1.006, 10.623], [6.494, 3.515, 10.861], [6.277, 1.41, 17.952], [2.55, 1.412, 12.107], [4.297, 0.129, 10.496], [8.188, 0.898, 6.836], [1.486, 5.811, 5.187], [3.902, 3.346, 8.773], [0.462, 7.821, 11.37], [5.612, 6.841, 7.184], [10.018, 4.666, 8.446], [8.203, 3.874, 12.836], [8.358, 3.489, 16.933], [2.063, 1.444, 7.807], [8.733, 9.568, 10.353], [3.98, 1.221, 5.858], [5.26, 0.381, 6.429], [0.76, 6.857, 7.502], [5.217, 0.581, 8.03], [10.128, 4.132, 5.94], [8.543, 2.496, 7.163], [6.962, 6.324, 7.982], [1.515, 7.2, 6.096], [6.756, 0.891, 6.024], [4.861, 9.972, 9.138], [0.891, 6.248, 11.368], [9.416, 0.503, 10.753], [6.811, 0.008, 17.234], [9.312, 0.175, 5.862], [4.323, 4.614, 9.632], [6.888, 8.97, 13.377], [2.033, 5.978, 12.539], [3.102, 7.544, 6.31], [10.424, -0.024, 11.919], [4.377, 3.196, 7.349], [3.175, 2.422, 9.86], [6.237, 9.337, 9.716], [8.886, 5.35, 12.917], [1.874, 0.056, 9.914], [10.206, 1.264, 9.519], [6.648, 5.675, 9.427], [7.43, 2.72, 11.938], [1.259, 4.335, 5.9], [4.125, 8.691, 8.445], [1.385, 5.771, 9.874], [7.865, 5.227, 7.117], [2.407, 1.551, 6.177], [10.22, 8.697, 13.822], [6.846, 7.422, 13.836], [0.943, 5.465, 8.323], [9.067, 4.085, 7.195], [7.719, 9.174, 9.135], [3.915, 3.63, 13.343], [0.387, 9.993, 7.726], [0.506, 9.049, 12.435], [7.749, 6.502, 12.824], [1.448, 0.438, 5.481], [8.51, 1.74, 11.231], [2.959, 8.418, 15.107], [7.754, 7.709, 8.415], [9.664, 5.697, 14.354], [8.077, 10.421, 8.181], [5.701, 4.879, 10.449], [2.858, 9.657, 14.088], [0.643, 8.482, 5.544], [5.111, 9.277, 6.105], [0.287, 9.986, 6.103], [4.492, 8.036, 6.988], [2.027, 2.975, 5.443], [0.948, 0.635, 8.727], [1.867, 4.512, 7.404], [10.031, 5.434, 11.772], [8.538, 9.001, 23.996], [8.814, 5.428, 21.854], [4.657, 8.994, 25.482], [0.226, 1.565, 17.3], [10.253, 0.126, 21.281], [1.105, 3.383, 13.737], [8.827, 9.036, 21.9], [4.883, 3.771, 21.355], [9.045, 1.549, 19.118], [4.957, 7.221, 21.434], [0.703, 0.24, 25.093], [2.31, 5.59, 20.126], [7.423, 0.252, 23.713], [6.871, 0.336, 20.296], [9.374, 9.665, 19.606], [5.954, 0.247, 25.106], [7.511, 5.542, 20.04], [3.295, 5.485, 24.002], [6.083, 8.943, 21.68], [1.848, 8.987, 25.52], [6.071, 5.445, 21.513], [4.657, 5.489, 25.484], [5.086, 4.055, 16.98], [1.849, 5.485, 25.521], [1.142, 0.2, 19.573], [7.102, 5.501, 25.534], [1.852, 1.986, 25.52], [3.554, 3.809, 19.77], [4.707, 3.745, 23.519], [0.705, 7.238, 25.097], [4.703, 0.242, 23.521], [0.704, 3.738, 25.096], [2.382, 8.949, 20.109], [2.62, 5.722, 18.002], [4.66, 1.997, 25.476], [8.726, 2.058, 21.779], [3.128, 3.93, 17.249], [10.222, 7.235, 21.408], [0.872, 4.088, 16.727], [5.046, 0.237, 21.474], [3.59, 8.992, 21.86], [2.365, 1.912, 20.116], [9.95, 0.252, 23.509], [0.904, 9.062, 21.617], [9.954, 7.246, 23.514], [4.707, 7.237, 23.524], [9.907, 9.001, 25.467], [5.954, 3.747, 25.108], [8.54, 5.501, 24.002], [3.545, 5.437, 21.848], [7.425, 7.249, 23.716], [7.103, 1.998, 25.528], [7.1, 8.998, 25.526], [6.402, 3.606, 19.722], [10.227, 3.8, 21.41], [8.781, 7.156, 20.027], [2.176, 0.237, 23.705], [9.908, 5.495, 25.475], [1.086, 7.253, 19.916], [8.538, 2.002, 23.998], [3.293, 8.988, 24.003], [8.883, 3.907, 19.816], [7.539, 8.835, 20.245], [6.064, 2.104, 21.687], [9.952, 3.749, 23.513], [2.181, 7.236, 23.712], [7.425, 3.754, 23.718], [2.177, 3.737, 23.707], [2.547, 8.453, 18.071], [9.911, 1.997, 25.469], [5.956, 7.245, 25.111], [3.293, 1.989, 23.998], [0.782, 1.946, 21.467], [4.245, -0.098, 13.723], [2.613, 2.369, 13.734], [6.139, 0.206, 14.032], [6.183, 9.88, 15.916], [7.414, 5.783, 17.987], [1.001, 5.017, 15.022], [4.79, 7.154, 16.923], [6.706, 7.406, 17.265], [7.529, 2.126, 20.27], [2.992, 5.391, 15.346], [3.639, -0.008, 16.919], [0.919, 6.858, 16.029], [5.162, 5.666, 11.734], [2.099, 9.181, 12.752], [2.148, 0.823, 16.644], [2.001, 0.492, 14.628], [6.568, 2.938, 16.828], [0.862, 5.445, 21.617], [8.342, 0.438, 16.844], [6.542, 1.686, 12.775], [3.684, 0.243, 20.0], [7.613, 7.312, 15.323], [3.953, 5.661, 13.28], [9.114, 8.524, 17.191], [5.359, 6.84, 14.073], [6.357, 2.019, 15.313], [6.786, 9.267, 18.288], [0.95, 3.749, 19.621], [2.609, 2.161, 18.081], [0.803, 9.812, 16.734], [10.002, 3.242, 18.077], [2.912, 2.52, 15.668], [3.592, 7.21, 20.031], [3.546, 2.064, 21.821], [6.28, 7.261, 19.766], [9.739, 7.776, 15.482], [2.913, 7.313, 16.745], [9.841, -0.151, 17.862]]}, "run_times": ["melt and quench of 2 cells with the learned potential PET-MAD, 64 runs (183 atoms): 2,191 to 5,471 s each on 4 vCPUs (AMD EPYC, Intel Xeon).", "r²SCAN relaxation, 128 runs (183 atoms): 156 to 1,100 s each on 16 vCPUs (AMD EPYC, Intel Xeon).", "HSE06 single point, 4 runs (183 atoms): 549 to 808 s each on 16 vCPUs (AMD EPYC)."]}